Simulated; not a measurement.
{"formula": "Rh2ZrTe3", "space_group": "P2_1/m", "property": "one free layer's structure and bands, and the energy to peel it off the crystal", "method": {"name": "r²SCAN+rVV10", "program": "dft", "known_error": "In our tests its exfoliation energies lay within the wide scatter of measurements for three crystals and 35% under the one measurement for a fourth, and of gapless layers only graphene has been compared, whose work function it put 0.3 eV too low."}, "notes": ["The layer's values leave out spin–orbit coupling.", "The shortest contact between the crystal's layers is Te–Te.", "The layer was relaxed with about 14 Å of vacuum between its images, keeping its symmetry, and wasn't tested for distortions or unstable vibrations. Its cell is converged to about 0.3% by its stress, with any steps made between relaxations in fixed cells.", "The space group and the ground state are the bulk crystal's, as are the sizes of the errors in the later notes, though their warnings about the method hold for the layer too."], "structure": {"free_layer": {"layer_group_in_its_standard_setting": "p2_1/m11", "cell": {"a": 4.121, "b": 11.186, "gamma": 90.0}, "columns": ["element", "x", "y", "height_Å"], "atoms": [["Rh", 0.75, 0.9617, -0.807], ["Rh", 0.25, 0.4196, -0.062], ["Rh", 0.75, 0.5804, 0.062], ["Rh", 0.25, 0.0383, 0.807], ["Zr", 0.25, 0.7988, -0.083], ["Zr", 0.75, 0.2012, 0.083], ["Te", 0.75, 0.7381, -1.932], ["Te", 0.25, 0.0733, -1.824], ["Te", 0.75, 0.4004, -1.674], ["Te", 0.25, 0.5996, 1.674], ["Te", 0.75, 0.9267, 1.824], ["Te", 0.25, 0.2619, 1.932]], "relaxed_in": "r²SCAN+rVV10"}, "bulk_crystal": {"cell": {"a": 7.272, "b": 4.061, "c": 10.214, "beta": 101.33}, "sites": [["Rh", "2e", 0.0481, 0.25, 0.4248], ["Rh", "2e", 0.5756, 0.25, 0.0903], ["Zr", "2e", 0.2086, 0.25, 0.6992], ["Te", "2e", 0.5983, 0.25, 0.8354], ["Te", "2e", 0.7239, 0.25, 0.5183], ["Te", "2e", 0.9491, 0.25, 0.156]], "relaxed_in": "r²SCAN+rVV10", "starting_structure": "a calculated one from the Alexandria database"}}, "values": {"exfoliation_energy_meV_per_Å2": 29.0, "exfoliation_energy_meV_per_atom": 111, "layer_band_gap_eV": 0.0, "layer_states_at_fermi_level_per_eV_per_atom": 0.58, "layer_work_function_eV": 4.66, "layer_magnetic_order": "none", "layer_thickness_between_outermost_nuclei_Å": 3.86, "layer_strain_when_freed_percent": {"least": -1.1, "greatest": 1.5}, "layer_spacing_in_the_crystal_Å": 6.44, "shortest_contact_between_layers_Å": 3.53}, "ground_state": {"method": "r²SCAN+rVV10", "program": "dft", "energy_above_hull_meV_per_atom": 115, "magnetic_order": "none"}, "run_times": {"this_property": ["r²SCAN+rVV10 single point, 14 runs (12 atoms): from 15 s (70 k-points, cell with vacuum) to 2.2 min (770 k-points) on 16 vCPUs (Intel Xeon), summing to 15 min.", "r²SCAN+rVV10 relaxation in a fixed cell, 4 runs (12 atoms, 70 k-points, cell with vacuum): from 28 s to 70 s (both of those: 7 steps) on 16 vCPUs (Intel Xeon), summing to 3.1 min.", "r²SCAN+rVV10 single point with band energies (12 atoms, 70 k-points, bands at 107 k-points, cell with vacuum): 58 s on 16 vCPUs (Intel Xeon).", "Together these used 5.0 vCPU-hours."]}}